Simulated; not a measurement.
{"formula": "In7Te", "space_group": "Fm-3m", "property": "electron–phonon coupling and superconductivity", "method": {"name": "An attempt at harmonic phonons and their coupling to the electrons by linear response in r²SCAN, without spin–orbit coupling", "program": "dft", "known_error": "In our tests, several metals that have been made had an imaginary phonon in PBEsol, and of the 48 that didn't, three had one in r²SCAN."}, "values": {"electron_phonon_coupling_lambda": null, "superconducting_temperature_K": null}, "structure": {"cell": {"a": 9.636}, "sites": [["In", "4a", 0, 0, 0], ["In", "24d", 0, 0.25, 0.25], ["Te", "4b", 0.5, 0.5, 0.5]], "relaxed_in": "r²SCAN", "starting_structure": "a calculated one from the Alexandria database"}, "ground_state": {"method": "r²SCAN", "program": "dft", "energy_above_hull_meV_per_atom": 98, "magnetic_order": "none"}, "notes_on_the_results": {"notes": ["No value is given. In r²SCAN it has an imaginary harmonic phonon, of 2.4i meV at Γ. The crystal may distort, or be held by its atoms' own motion, or the functional may be wrong. A mode this small can also come from too few k-points. Over the three modes of that frequency, Te has 61% of the atoms' mean square displacement and In 39%. Of the mean square motion between Te and its nearest neighbours (In), 14% is along the bonds and the rest across them. The interpolated phonons have a larger imaginary one, of 3.2i meV, which may be a real instability or the interpolation's fault. There were 2 runs, in which the phonons' mesh, the k-points and the Fermi surface's mesh stood for supercells of the following widths. At 14, 27 and 82 Å, a calculated phonon was imaginary, at 1.1i meV. At 17, 33 and 100 Å, a calculated phonon was imaginary, at 2.4i meV."]}, "run_times": {"this_property": ["r²SCAN single point (8 atoms, 4×4×4 k-mesh): 7 s on 4 vCPUs (Intel Xeon).", "r²SCAN relaxation (8 atoms, 6×6×6 k-mesh, 2 steps): 12 s on 4 vCPUs (Intel Xeon).", "r²SCAN relaxation (8 atoms, 432 k-points, 2 steps): 6 s on 16 vCPUs (Intel Xeon).", "r²SCAN DFPT electron–phonon coupling with its ground state, Boltzmann resistivity and Eliashberg equations, completed despite an imaginary phonon, 2 runs (8 atoms): 12 min (4×4×4 k-mesh, 2×2×2 q-mesh, 12×12×12 fine k- and q-mesh) and 47 min (128 k-points, 16-point q-mesh, 3,456-point fine k- and q-mesh) on 16 vCPUs.", "Together these used 16 vCPU-hours."]}}